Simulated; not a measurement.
{"formula": "TaVMn", "space_group": "Cmcm", "property": "vacancy", "of": {"defect": "V vacancy", "ends_as": "Mn on V's site beside a vacancy of Mn", "charge": 0}, "method": {"name": "r²SCAN supercell, relaxed in a fixed cell", "program": "dft", "known_error": "In 25 pure metals the vacancy's energy was 0.3 eV from the measured one on average and up to 1.1 eV off; no alloy or metallic compound was checked, and of magnetic compounds only two oxides, whose O vacancies were 0.3 and 0.9 eV too high."}, "notes": ["It is in a supercell of 60 atoms that repeats every 10.0 Å.", "In the compound the chemical potential of V is at most its element's, and wherever it is lower, the vacancy costs less by as much.", "The values leave out spin–orbit coupling."], "caution": "Some of these results are doubtful; see the notes after them.", "values": {"formation_energy_with_its_atom_put_in_its_element_eV": 2.48, "the_same_with_no_atom_moved_eV": 3.85, "element_as": "bcc V (space group Im-3m)", "change_of_net_moment_muB": null}, "structure": {"cell": {"a": 3.013, "b": 13.038, "c": 4.228}, "sites": [["Ta", "4c", 0, 0.0824, 0.25], ["V", "4c", 0, 0.7586, 0.25], ["Mn", "4c", 0, 0.4139, 0.25]], "relaxed_in": "r²SCAN", "starting_structure": "a calculated one from the Alexandria database"}, "ground_state": {"method": "r²SCAN", "program": "dft", "energy_above_hull_meV_per_atom": 84, "magnetic_order": "none"}, "notes_on_the_results": {"notes": ["Relaxing moves the nearest atoms: 2 Mn by between 2.48 Å inwards and 0.04 Å outwards; 6 V by 0.01 Å outwards on average; 4 Ta by between 0.10 Å inwards and 0.01 Å outwards. One Mn atom moves into the empty site and leaves its own, so the defect is an antisite beside a vacancy of Mn. The distances that shorten by 0.4 Å or more, to under 3.6 Å, are 1 Mn–Ta from 5.27 to 2.71 Å, 1 Mn–Ta from 4.32 to 2.72 Å, 2 Mn–V from 4.31 to 2.60 Å, 2 Mn–V from 3.09 to 2.64 Å, 1 Mn–Mn from 3.01 to 2.59 Å, 1 Mn–V from 4.95 to 3.00 Å and 2 more, which may include new bonds.", "A learned potential (PET-OMat) gave DFT its first guess. It also pushed the atoms around this vacancy to look for other minima, and the lowest that it reached in that way led DFT to the form that counts. Such a search can miss a still lower one. Also relaxed: the same site from its first guess, 1.12 eV higher (its largest move is V's 0.07 Å). That comparison is only on the relaxation's coarser k-points.", "It came out with a moment of 0.8 μB, which isn't settled, since r²SCAN gives false moments to some non-magnetic metals.", "The remaining notes are on the crystal's structure and ground state.", "Another structure of this formula, one from Alexandria in space group Imma, lies 78 meV per atom below the crystal."]}, "run_times": {"this_property": ["The learned potential PET-OMat, relaxations of a supercell with a vacancy (59 atoms, 1 defect position): 45 s on 16 vCPUs (AMD EPYC).", "r²SCAN relaxation in a fixed cell, 4 runs (24 k-points): from 50 s (60 atoms, 4 steps) to 4.7 min (59 atoms, 5 steps) on 16 vCPUs, summing to 9.6 min.", "r²SCAN single point, 5 runs (59 atoms, spin-polarised): from 3.9 min to 18 min (both of those: 24 k-points) on 16 vCPUs, summing to 49 min.", "r²SCAN single point, 2 runs (6 atoms): 12 s (240 k-points) and 34 s (1,800 k-points) on 4 vCPUs (Intel Xeon).", "Together these used 16 vCPU-hours.", "Its runs, timed or not, include those on the perfect crystal, but not any shared ones behind its element's energy."]}}